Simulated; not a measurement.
{"formula": "Zr2S", "space_group": "Pnma", "property": "Bader charges", "method": {"name": "r²SCAN, with Bader's analysis of the density", "program": "our DFT code", "known_error": "In our tests on over 100 crystals, our DFT code's and VASP's mean charges of an element differed by 0.01 e in the median, and by about 0.3 e at most, in perchlorates, where our DFT code's match a calculation with all the electrons."}, "notes": ["Sites are numbered by element in the order of the structure's list, and are given only where an element's atoms differ by 0.05 e or more.", "A Bader charge is not an oxidation state: in a salt it's usually smaller, and in an alloy it also counts how the atoms share the space.", "Our own script averages the atoms' charges, and gives any maximum of the density on a bond between two like atoms of a non-metal or metalloid to those atoms.", "Electrons between the atoms, as in an electride, count as an atom's unless the density has a maximum there."], "caution": "The crystal's structure or ground state is in some doubt; see the notes after the results.", "structure": {"cell": {"a": 18.805, "b": 3.575, "c": 9.962}, "sites": [["Zr", "4c", 0.0139, 0.25, 0.1203], ["Zr", "4c", 0.1117, 0.25, 0.8413], ["Zr", "4c", 0.1569, 0.25, 0.5361], ["Zr", "4c", 0.265, 0.25, 0.2606], ["Zr", "4c", 0.3469, 0.25, 0.5925], ["Zr", "4c", 0.4689, 0.25, 0.882], ["S", "4c", 0.1266, 0.25, 0.2833], ["S", "4c", 0.2406, 0.25, 0.9754], ["S", "4c", 0.4255, 0.25, 0.1576]], "relaxed_in": "r²SCAN", "starting_structure": "a guess, made by putting other elements into another crystal's structure, and relaxing or resizing it with learned potentials"}, "values": {"mean_charges_e": {"Zr": 0.83, "S": -1.66}, "charges_of_unlike_sites_e": {"Zr1": 0.53, "Zr2": 0.48, "Zr3": 1.18, "Zr4": 0.88, "Zr5": 0.89, "Zr6": 1.03, "S1": -1.62, "S2": -1.61, "S3": -1.76}, "mean_basin_volumes_Å3": {"Zr": 17.6, "S": 20.6}}, "ground_state": {"method": "r²SCAN", "program": "our DFT code", "energy_above_hull_meV_per_atom": 34, "magnetic_order": "none"}, "notes_on_the_results": {"notes": ["The remaining notes are on the crystal's structure and ground state.", "The crystal lies 34 meV per atom above another structure of this formula, one from the Materials Project in space group Pnnm."]}, "run_times": {"this_property": ["Our DFT code, r²SCAN single point with Bader charges (36 atoms, 132 k-points): 73 s on 16 vCPUs (Intel Xeon)."]}}